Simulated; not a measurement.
{"formula": "EuYSi4N7", "space_group": "P6_3mc", "property": "magnetic ground state among collinear orders", "method": {"name": "r²SCAN", "program": "dft", "known_error": "On compounds whose moments are Eu's in our tests, it told rightly whether a magnet has a net moment or is an antiferromagnet in 40 of 65, gave a net moment to 25 of the 51 antiferromagnets, and gave moments to all 6 that have no magnetic order. Its competing phases and elements may have used one too. Put on one zero, their energies agreed within 0.13 meV per atom in nine of ten, but about one magnetic run in fifty ended in another state."}, "notes": ["The moments are spins alone, and a site's is that within a sphere whose radius is about 0.4 of its atom's shortest bond.", "r²SCAN can make the volume of a compound of divalent Eu 5% too small.", "r²SCAN puts europium's filled 4f states too high, so the real gap may be much wider than r²SCAN's."], "caution": "Some of these results are doubtful; see the notes after them.", "structure": {"cell": {"a": 6.009, "c": 9.809}, "sites": [["Eu", "2b", "1/3", "2/3", 0], ["Y", "2b", "1/3", "2/3", 0.3672], ["Si", "2a", 0, 0, 0.4431], ["Si", "6c", 0.1736, 0.8264, 0.6764], ["N", "2a", 0, 0, 0.2526], ["N", "6c", 0.1527, 0.8473, 0.5037], ["N", "6c", 0.4886, 0.5114, 0.7276]], "relaxed_in": "r²SCAN", "starting_structure": "a calculated one from the Materials Project"}, "values": {"magnetic_order": "ferromagnetic", "kind_of_order_is_decided_in_this_method": false, "net_moment_μB_per_formula_unit": 7.0, "magnetisation_T": 0.53, "site_moments_μB": {"Eu": 6.87}, "list_of_orders": [{"order": "parallel spins", "energy_meV_per_magnetic_atom": 0}, {"order": "spins opposed in 1/4 of the Eu–Eu pairs at 6.01 Å", "energy_meV_per_magnetic_atom": 0.8}, {"order": "spins opposed in half of the Eu–Eu pairs at 6.01 Å", "energy_meV_per_magnetic_atom": 1.5}, {"order": "spins opposed in 7/12 of the Eu–Eu pairs at 6.01 Å", "energy_meV_per_magnetic_atom": 1.9}]}, "ground_state": {"method": "r²SCAN", "program": "dft", "energy_above_hull_meV_per_atom": 6}, "notes_on_the_results": {"notes": ["By their coarse meshes of k-points, the list's energies can be several meV off.", "The magnetic order is undecided, since the lowest states are too close to rank with confidence. One of them has opposed spins and no net moment, and the values are for another. The pairs that N bridges at over 140° are Eu–N–Eu at 6.01 Å (171 to 174°).", "This is the lowest state found from six collinear starts. The list's distances and energies, per Eu, are from rougher runs with fewer k-points, on the structure relaxed from parallel spins. With the full k-points, and relaxed only where that promised a gain, the best other state lies 0.8 meV per Eu higher. The gap depends on the order: in r²SCAN and on the same k-points, another state, with opposed spins and no net moment, has a gap that is 0.07 eV wider. In the rougher runs, an opposed order at +2.1 meV per Eu has a gap in r²SCAN that is 0.13 eV wider than parallel spins'. The list leaves out further states, from +2.1 up."]}}